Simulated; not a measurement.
{"formula": "AlN", "space_group": "F-43m", "property": "point defect", "of": {"defect": "O on N's site"}, "method": {"name": "HSE06 supercell at one k-point, with the atoms held where r²SCAN left them after a search in PBEsol, and corrected for its size", "program": "VASP 6.6.1, with our DFT code for the band gap and the permittivities, and pydefect 0.10.1 for the correction", "known_error": "Twenty donors' levels were 0.13 eV from measured ones on average, but the eight deeper than 0.1 eV were 0.3 off and the worst 1.2."}, "notes": ["Charges from +1 to −1 were calculated, in a supercell of 72 atoms whose images lie 9.8 Å apart. There, at one mean-value k-point, away from Γ, VASP relaxed eight defect structures with PBEsol, and then, with r²SCAN, the best at each charge that the defect held. A relaxation stops, often at its first step in the second functional, once it is predicted to gain under 4 meV more in the first or 8 meV in the second, and that gain is counted. One that runs out of steps may have up to 50 meV left. The size correction (after Kumagai and Oba) uses a static permittivity of 8.0.", "Only the nearest neighbours are listed, so longer bonds may be left out.", "The remaining notes are on the crystal's structure and ground state.", "The gap in r²SCAN is typically 20 to 30% too narrow, by our tests."], "caution": "Some of these results are doubtful; see the notes after them.", "values": {"host_band_gap_eV": 4.55, "stable_charges": [1, 0], "transition_levels": [{"charges": "+1/0", "above_valence_band_eV": 4.48, "below_conduction_band_eV": 0.08, "kind": "shallow donor"}]}, "structure": {"cell": {"a": 4.37}, "sites": [["Al", "4a", 0, 0, 0], ["N", "4c", 0.25, 0.25, 0.25]], "relaxed_in": "r²SCAN", "starting_structure": "a calculated one from the Materials Cloud three-dimensional crystals database, as copied in the data set Massive Atomic Diversity"}, "ground_state": {"method": "r²SCAN", "program": "our DFT code", "energy_above_hull_meV_per_atom": 24, "magnetic_order": "none"}, "notes_on_the_results": {"notes": ["VASP then ran HSE06 on two of the defect's structures and on the perfect cell, with the atoms held. Those are the states that were stable in r²SCAN or might become so, and the hybrid hasn't tested any other charge. The valence-band top is the perfect cell's highest level, moved by r²SCAN's step from its k-point to the true top, and the gap of 4.6 eV is HSE06's by our DFT code.", "As the Fermi level rises through the gap, the defect's charge goes from +1 to 0. (+1/0) is shallow: no deeper state of its electron was found, and a hydrogen-like model with a calculated band mass of 0.37 free-electron masses binds it by roughly 0.079 eV. No negative state was found to be stable in the gap.", "Counting from the valence-band top, the study from r²SCAN's energies, in the same gap, has (+1/0) shallow, about 0.079 eV from the conduction-band bottom by a hydrogen-like model.", "At a charge of +1, it has 4 Al at 1.96 Å, where N had 4 Al at 1.89 Å.", "In HSE06 some of the charge is in a band at a charge of 0, so that state is left out.", "At a charge of −1 the extra electrons spread widely from each of the search's usual starting structures that settled in PBEsol, whose conduction band lies too low. So three distorted starting structures were relaxed again at a k-point where that band lies 0.99 eV higher. The lowest structure that kept those electrons localised was relaxed in r²SCAN at the usual k-point, and kept them there too.", "These further numbers aren't settled. A state at a charge of 0 isn't counted, since some of the charge is in a band. If it is counted, then by HSE06's own states, at +1 and 0, (+1/0) lies 0.16 eV inside the conduction band. The energy of so spread an electron depends on the cell. At its one k-point, the perfect crystal's lowest empty level lies 0.72 eV above the conduction-band bottom, and the electron gains up to 0.17 eV by exchange with itself.", "A shallow level's depth isn't the hybrid's own, since the model takes its mass and permittivity from the study in r²SCAN. HSE06 often makes so wide a gap too narrow, by a few tenths of an eV or, in the widest, by over 2 eV, so levels may lie further from one edge or both than is given, and one just inside the true gap may be missed.", "The remaining notes are on the crystal's structure and ground state.", "The crystal lies 24 meV per atom above another structure of this formula, a measured one (COD 9008860) in space group P6_3mc."]}, "run_times": {"this_property": ["Our DFT code, r²SCAN single point (2 atoms, 432 k-points): 3 s on 4 vCPUs (Intel Xeon).", "Our DFT code, HSE06 single point with band energies (2 atoms, 6×6×6 k-mesh, bands at 1 k-point): 2 s on 16 vCPUs (Intel Xeon).", "Our DFT code, r²SCAN single point with band energies (2 atoms, 10×10×10 k-mesh, bands at 4 k-points): 6 s on 4 vCPUs (Intel Xeon).", "Our DFT code, r²SCAN DFPT Γ-point phonons, permittivity and Born charges with their ground state (2 atoms, 432 k-points, further k-points of its own for the field's response): 6 s on 4 vCPUs (Intel Xeon).", "pydefect, finite-size charge corrections, 9 runs: 2 to 3 s each on 4 vCPUs, summing to 22 s.", "Its runs, timed or not, include those on the perfect crystal, and the semilocal search for the defect's structures."]}}